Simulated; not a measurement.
{"formula": "CuPdO2", "space_group": "Pmmm", "property": "magnetic ground state among collinear orders", "method": {"name": "r²SCAN", "program": "dft", "known_error": "On oxides and halides that come out as metals without a U in our tests, it told rightly whether a magnet has a net moment or is an antiferromagnet in 25 of 44, and gave moments to 32 of 38 that have no magnetic order. Its competing phases and elements may have used any of our builds. Put on one zero, their energies agreed within 0.13 meV per atom in nine of ten, but about one magnetic run in fifty ended in another state."}, "notes": ["The moments are spins alone, and a site's is that within a sphere whose radius is about 0.4 of its atom's shortest bond.", "r²SCAN binds monovalent Cu in oxides too weakly against divalent Cu and the metal, by about 0.1 eV for each Cu atom in our test against measurement. So it makes Cu₂O unstable against CuO and Cu, though the real one is stable.", "Without a U, r²SCAN can turn an insulating oxide or halide with moments into a metal.", "r²SCAN can give a metal moments that are too large, or that the real one lacks, and can choose the wrong order."], "caution": "Some of these results are doubtful; see the notes after them.", "values": {"magnetic_order": "antiferromagnetic", "kind_of_order_is_decided_in_this_method": true, "net_moment_μB_per_formula_unit": 0.0, "site_moments_μB": {"Cu": [0.51, -0.51]}, "list_of_orders": [{"order": "the ground state's order (spins opposed in all of the Cu–Cu pairs at 2.92 Å, none at 3.02 Å and all at 5.27 Å)", "energy_meV_per_magnetic_atom": -25}, {"order": "spins opposed in all of the Cu–Cu pairs at 2.92 Å, all at 3.02 Å and none at 5.27 Å", "energy_meV_per_magnetic_atom": -25}, {"order": "spins opposed in all of the Cu–Cu pairs at 2.92 Å, none at 3.02 Å and none at 5.27 Å", "energy_meV_per_magnetic_atom": -18.1}, {"order": "spins opposed in all of the Cu–Cu pairs at 2.92 Å, all at 3.02 Å and all at 5.27 Å", "energy_meV_per_magnetic_atom": -14.5}, {"order": "parallel spins", "energy_meV_per_magnetic_atom": 0}]}, "structure": {"cell": {"a": 2.947, "b": 3.022, "c": 5.241}, "sites": [["Cu", "1a", 0, 0, 0], ["Pd", "1h", 0.5, 0.5, 0.5], ["O", "2s", 0.5, 0, 0.2399]], "relaxed_in": "r²SCAN", "starting_structure": "a calculated one from the Open Quantum Materials Database"}, "ground_state": {"method": "r²SCAN", "program": "dft", "energy_above_hull_meV_per_atom": 47}, "notes_on_the_results": {"notes": ["By their coarse meshes of k-points, the list's energies can be several meV off.", "The crystal lies 47 meV per atom above another structure of this formula, one from the Materials Project in space group Pmna.", "Spins are opposed in all of the Cu–Cu pairs at 2.95 Å and in none at 3.02 Å. The spins form alternating (101) layers, 2.6 Å apart.", "This is the lowest state found from ten collinear starts. The list's distances and energies, per Cu, are from rougher runs with fewer k-points, on the structure relaxed from parallel spins. With the two compared states relaxed and with the full k-points, this state lies 32 meV per Cu below parallel spins. The list leaves out further states, from −6.1 up."]}}